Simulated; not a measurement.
{"formula": "Ba2Ni", "space_group": "C2/m", "property": "a calculation that gave no result", "of": {"calculation": "the spins' linear response", "settings": {"transition": "Néel", "functional": "r2SCAN"}}, "method": {"name": "the spins' linear response, for the crystal as relaxed in r²SCAN+rVV10", "program": "dft"}, "notes": ["The remaining notes are on the crystal's structure and ground state.", "r²SCAN+rVV10 can give a metal moments that are too large, or that the real one lacks, and can choose the wrong order."], "caution": "The crystal's structure or ground state is in some doubt; see the notes after the results.", "structure": {"cell": {"a": 16.408, "b": 4.314, "c": 7.552, "beta": 103.13}, "sites": [["Ba", "4i", 0.094, 0, 0.2698], ["Ba", "4i", 0.3389, 0, 0.2312], ["Ni", "4i", 0.2563, 0, 0.5522]], "relaxed_in": "r²SCAN+rVV10", "starting_structure": "a calculated one from the Alexandria database"}, "ground_state": {"method": "r²SCAN+rVV10", "program": "dft", "energy_above_hull_meV_per_atom": 39, "magnetic_order": "antiferromagnetic"}, "notes_on_the_results": {"notes": ["The calculation in r²SCAN gave no ordering temperature. The response couldn't be completed, as happens where a moment dies on the finer mesh or the state is unstable, so there are no values.", "The remaining notes are on the crystal's structure and ground state.", "Learned potentials relaxed some other structures of this formula and put them higher, and DFT didn't calculate them, so one may still be lower."]}, "run_times": {"this_calculation": ["r²SCAN single point (12 atoms, 40 k-points, spin-polarised, light settings): 31 s on 4 vCPUs (AMD EPYC).", "r²SCAN single point with exchange couplings, stopped by an error (12 atoms, 180 k-points, spin-polarised): 9.1 min on 16 vCPUs (AMD EPYC).", "Together these used 2.5 vCPU-hours."]}}